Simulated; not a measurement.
{"formula": "NiIr2Se4", "space_group": "Fd-3m", "property": "Mössbauer parameters", "of": {"nucleus": "193Ir"}, "method": {"name": "r²SCAN", "program": "dft", "known_error": "These runs use's own PAW data, which differ from the ground state's."}, "notes": ["Spin–orbit coupling is left out, which can move the gradients at and beside Ir. In our tests it moved some heavy elements' by next to nothing, and Bi's in Bi₂Se₃ by over half."], "structure": {"origin_choice": 2, "cell": {"a": 10.207}, "sites": [["Ni", "8a", 0.125, 0.125, 0.125], ["Ir", "16d", 0.5, 0.5, 0.5], ["Se", "32e", 0.2561, 0.2561, 0.2561]], "relaxed_in": "r²SCAN", "starting_structure": "a guess, made by putting other elements into a structure that a learned potential had relaxed, and scaling its cell"}, "values": {"sites": {"Ir": {"isomer_shift_mm_per_s": -0.52, "quadrupole_splitting_mm_per_s": -1.15, "Vzz_1e21_V_per_m2": -7.48, "asymmetry": 0, "Vzz_axis": "along ⟨111⟩"}}}, "ground_state": {"method": "r²SCAN", "program": "dft", "energy_above_hull_meV_per_atom": 26, "magnetic_order": "none"}, "notes_on_the_results": {"notes": ["The parameters are for atoms at rest. Velocities are for the γ ray of 73 keV. The splitting has the sign of eQVzz, for the ground level's tabulated quadrupole moment Q of +751 mb (Stone, IAEA, INDC(NDS)-0833, 2021).", "By Löwdin's projections in the DFT code, Ir's d orbitals hold 7.95 electrons, and dxy + dx²−y² − (dxz + dyz)/2 − dz² is −0.15, with z along the axis of Vzz. These counts move charge from anions to cations, so they compare only between sites with like neighbours, and to about 0.03 electron. A positive imbalance makes Vzz more positive, but uneven p orbitals, which aren't counted, often outweigh it.", "The isomer shift is against Ir metal, from the density at the nucleus by a straight line that is fitted to the measured shifts of 7 sites. So few sites make the known error itself unsure, and five of them are complex ions, which we calculated in salts of our own choice."]}, "run_times": {"this_property": ["r²SCAN single point with electric field gradients (14 atoms, 9×9×9 k-mesh): 69 s on 4 vCPUs (Intel Xeon).", "r²SCAN single point with electric field gradients on a coarser k-mesh as a check (14 atoms, 7×7×7 k-mesh): 32 s on 4 vCPUs (Intel Xeon).", "r²SCAN single point (14 atoms, 7×7×7 k-mesh): 13 s on 4 vCPUs (AMD EPYC).", "Together these used 7.6 vCPU-minutes."]}}